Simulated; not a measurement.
{"formula": "Li7TaO6", "space_group": "R3", "property": "point defect", "of": {"defect": "Er on Li's site", "site": ["Li", "3a", 0, 0, 0]}, "method": {"name": "r²SCAN supercell at one k-point, searched from several starting structures in PBEsol, corrected for its size, and set against HSE06's band edges, with the 4f electrons of Er held in the core, as many as Er³⁺ has", "program": "VASP 6.6.1, with our DFT code for the band edges and the permittivity, and pydefect 0.10.1 for the correction", "known_error": "This sort of defect wasn't checked systematically, but donors' levels deeper than 0.1 eV were 0.4 eV from measured ones on average, and anion vacancies' 0.6 eV; any level at which the 4f shell of Er gains or loses an electron is missing, and so is any charge that needs one; formation energies were 0.5 eV off for Schottky and Frenkel pairs, nearly all in halides, and a like calculation of neutral oxygen vacancies was 0.8 eV off."}, "notes": ["The 4f electrons of Er are held in the core, so any band edge, level or trapping that they would bring is left out.", "Each charge's spin was chosen in PBEsol, at a k-point that splits degenerate levels, so a higher one may be the true one. Only the nearest neighbours are listed, so longer bonds may be left out. In such a compound of Ta, HSE06's gap may be too wide as well as too narrow, and the levels' depths err with it. The edges' error also passes into the formation energies of charged states, and of those with a shallow or localised carrier.", "The remaining notes are on the crystal's structure and ground state.", "In a wide-gap oxide of Ti, V, Nb, Ta, Mo or W, the gap in r²SCAN is typically 0 to 15% below the measured edge of absorption, by our tests."], "caution": "Some of these results are doubtful; see the notes after them.", "values": {"host_band_gap_eV": 6.1, "stable_charges": [2, 1, 0], "further_charges_may_be_stable": true, "transition_levels": [{"charges": "+2/+1", "above_valence_band_eV": 4.87, "below_conduction_band_eV": 1.22}, {"charges": "+1/0", "above_valence_band_eV": 5.25, "below_conduction_band_eV": 0.84}], "formation_energy_with_fermi_level_at_valence_band_top_eV": {"+2": -6.41, "+1": -1.54, "0": 3.72}, "formation_energy_with_fermi_level_in_mid_gap_eV": -0.31, "growth_for_these_energies": {"favours_the_defect": "most", "chemical_potentials_from_elements_at_0_K_eV": {"Er": -2.23, "Li": -0.38}, "in_equilibrium_with": ["the phases into which the crystal would decompose, in its place", "elemental Ta", "solid Li₂O from the Materials Project", "solid LiErO₂ (structure by analogy)"]}, "unpaired_electrons_outside_4f_shells": {"+2": 0, "+1": 1, "0": 2}, "capture_of_a_carrier": {"charge_before": 1, "captures": "hole", "zero_phonon_line_eV": 4.87, "relaxation_energy_eV": 1.28, "mean_phonon_energy_meV": 73, "huang_rhys_factor": 17.5, "classical_barrier_to_nonradiative_capture_eV": 2.51, "emission_peak_if_radiative_eV": 3.59, "emission_width_at_300_K_eV": 0.77}}, "structure": {"cell": {"a": 5.516, "c": 14.574}, "sites": [["Li", "3a", 0, 0, 0], ["Li", "9b", 0.0059, 0.3893, 0.4619], ["Li", "9b", 0.0163, 0.7291, 0.564], ["Ta", "3a", 0, 0, 0.3475], ["O", "9b", 0.0487, 0.6766, 0.0949], ["O", "9b", 0.0555, 0.3539, 0.932]], "relaxed_in": "r²SCAN", "starting_structure": "a calculated one from the Materials Project"}, "ground_state": {"method": "r²SCAN", "program": "our DFT code", "energy_above_hull_meV_per_atom": 35, "magnetic_order": "none"}, "notes_on_the_results": {"notes": ["Charges from +2 to −2 were calculated, in a supercell of 84 atoms whose images lie 9.7 Å apart. There, at one mean-value k-point, away from Γ, VASP relaxed 20 defect structures with PBEsol, and then, with r²SCAN, the best at each charge that the defect held. A relaxation stops, often at its first step in the second functional, once it is predicted to gain under 4 meV more in the first or 8 meV in the second, and that gain is counted. One that runs out of steps may have up to 50 meV left. The size correction (after Kumagai and Oba) uses a static permittivity of 11.4 to 14.2 by axis. Of three sites it is on the one that is lowest at a charge of +2, by 0.14 and 1.30 eV in PBEsol. Its other charges were started only there, and on another site its levels may differ.", "Aligned by the mean electrostatic potential, HSE06's valence-band top lies 0.77 eV below r²SCAN's, and its conduction-band bottom 0.32 eV above r²SCAN's, whose gap is 5.01 eV with the supercell's settings. These values leave out spin–orbit coupling, which narrows the ground state's gap by 0.05 eV. Unless it is said below, a deep level stays put while those edges move, so its depth changes by that edge's shift.", "At a charge of +2, it has 6 O at 2.19 to 2.25 Å and 3 Li at 2.65 Å, where Li had 6 O at 2.07 to 2.38 Å and 6 Li at 2.45 to 2.56 Å (of which 3 Li are now 2.75 Å away). At a charge of +1, with one unpaired electron and 71% of the atoms' spin on one Ta, it has 6 O at 2.15 to 2.30 Å and 1 Li at 2.60 Å, where Li had 6 O at 2.07 to 2.38 Å and 4 Li at 2.45 to 2.56 Å (of which 3 Li are now 2.68 to 2.78 Å away). At a charge of 0, with two unpaired electrons and 73% of the atoms' spin on two Ta, it has 6 O at 2.17 to 2.29 Å and 2 Li at 2.63 Å, where Li had 6 O at 2.07 to 2.38 Å and 5 Li at 2.45 to 2.56 Å (of which 3 Li are now 2.68 to 2.77 Å away). At a charge of −1, with three unpaired electrons and 75% of the atoms' spin on three Ta, it has 6 O at 2.22 to 2.29 Å and 3 Li at 2.66 Å, where Li had 6 O at 2.07 to 2.38 Å and 6 Li at 2.45 to 2.56 Å (of which 3 Li are now 2.71 to 2.74 Å away). At a charge of −2, with two unpaired electrons and 76% of the atoms' spin on three Ta, it has 6 O at 2.22 to 2.35 Å and 4 Li at 2.60 to 2.70 Å, where Li had 6 O at 2.07 to 2.38 Å and 6 Li at 2.45 to 2.56 Å (of which 2 Li are now 2.76 Å away).", "These energies put the crystal 35 meV per atom above its competing phases of other formulas, so it is taken as level with them, which narrows the chemical potentials' range or fixes them.", "At a charge of +1 the defect can capture a hole from the valence-band top, which frees 4.87 eV. The atoms then move, by 2.5 amu^½ Å in mass-weighted distance, and give 1.28 eV to phonons, so the emission peaks at 3.59 eV. Of that relaxation, 0.37 eV is the correction for the cell's size, mostly for the ions' polarisation beyond it. The motion and its forces are only those within the cell. By the forces that set off that motion, the phonons' mean energy is 73 meV, and so the Huang–Rhys factor is 18. That makes the band 0.72 eV wide at half its height in the cold, and 0.77 eV at 300 K. The two states' parabolas cross 2.5 eV up, which is the classical barrier to capture without light. Any error in HSE06's gap passes into these energies. Stiff modes rule the phonons' mean energy, so the Huang–Rhys factor is a lower bound. This isn't the light of a transition within Er's own d or f shells, which wasn't calculated. The hole is taken from its band's edge, though by this method it first traps itself in this crystal, by 0.92 eV, which would lower the zero-phonon line by as much. In our tests in GaN, this method's emission peaks were 0.15 to 0.9 eV too low.", "At a charge of −2 the last electron lies on the host, is repelled by the defect, and is bound by less than the conduction-band bottom moves from r²SCAN to HSE06, so that charge isn't counted. At a charge of −1, but for the move of the conduction-band bottom to HSE06's, electrons are bound hardly more deeply than in the perfect crystal, if at all, and may lie on the host. So that charge isn't counted. Whether a charge more negative than 0 is stable isn't known, since that turns on an energy that this method can't give.", "These numbers aren't settled, and are only for information. With the Fermi level at the valence-band top, the formation energy came out at 9.28 eV at a charge of −1 and 15.30 eV at −2. Counted from the valence-band top, the runs put the level (0/−1) at 5.56 eV and the level (−1/−2) at 6.03 eV.", "O₂ is taken as no richer than at 1000 K and 1 bar, and all else is at 0 K. With the Fermi level less than 3.21 eV above the valence-band top its energy is below zero, so it would form until it had pushed the Fermi level back."]}, "run_times": {"this_property": ["Our DFT code, HSE06 single point with band energies (14 atoms, 50 k-points, bands at 4 k-points): 29 s on 16 vCPUs (AMD EPYC).", "Our DFT code, r²SCAN single point with band energies (14 atoms, 196 k-points, bands at 4 k-points): 10 s on 4 vCPUs (AMD EPYC).", "Our DFT code, r²SCAN DFPT Γ-point phonons, permittivity and Born charges with their ground state (14 atoms, 4×4×4 k-mesh, further k-points of its own for the field's response): 13 s on 16 vCPUs (AMD EPYC).", "pydefect, finite-size charge corrections, 20 runs: 2 to 4 s each on 4 vCPUs, summing to 49 s.", "Its runs, timed or not, include those on the perfect crystal, and any on an element, but not those behind its hull of competing phases."]}}